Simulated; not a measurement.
{"formula": "Na4Y3SbTe8", "space_group": "R-3m", "property": "orbital make-up of the electronic states", "method": {"name": "r²SCAN+rVV10, with Löwdin's projections of the states", "program": "our DFT code", "known_error": "In our tests on 61 crystals, our DFT code and VASP agreed within 0.05 eV on a centre and 1 point on a share nine times in ten, but another choice of orbitals often changes a share by 10 to 60% of itself, and typically moves a centre by 0.1 eV, or by 0.3 for an early metal's d and 0.7 for a metal's p."}, "notes": ["Our DFT code projects the states on free atoms' orbitals, made orthogonal by Löwdin's method, and our own script averages over energy, so counts and shares are approximate.", "A shell's centre is the mean energy of the middle 80% of its filled states, over all its element's atoms, and its marks are the means around their 10% and 90% points. Its count includes its share of the bonds, so a formally empty shell has one too.", "Energies are from the valence-band top, and states are counted down to −17 eV. A shell may have gaps between its marks, so its centre is a mean and needn't be a level. Weight in a distant band can pull a mark far out, and the centre too.", "The shares of the highest filled and the lowest empty state are means over any states that are degenerate with them. Those within 0.3 eV can differ, since a flatter band nearby can outweigh that state.", "The rest of the states lies in shells that aren't named, such as most elements' outer s, or in no orbital, as between the atoms. Most metals' empty p shells aren't projected on, so their neighbours' counts and shares take in part of that weight.", "The d shell of Y is wide enough to take in part of the neighbours' states, so its weight in the filled states can be too high.", "These states are calculated without spin–orbit coupling, which would split Sb 5p and Te 5p.", "The remaining notes are on the crystal's structure and ground state.", "The gap in r²SCAN+rVV10 is typically 20 to 30% too narrow, by our tests.", "With spin–orbit coupling a gap in r²SCAN+rVV10 is usually too narrow, so it needn't be nearer the real one than the gap without."], "values": {"filled_shells": {"Y 4d": {"electrons_per_atom": 1.8, "centre_eV": null, "lower_mark_eV": null, "upper_mark_eV": -0.9}, "Sb 5s": {"electrons_per_atom": 2.0, "centre_eV": -8.25, "lower_mark_eV": -11.4, "upper_mark_eV": -0.7}, "Sb 5p": {"electrons_per_atom": 2.5, "centre_eV": null, "lower_mark_eV": null, "upper_mark_eV": -1.7}, "Te 5s": {"electrons_per_atom": 1.8, "centre_eV": -10.23, "lower_mark_eV": -10.9, "upper_mark_eV": -8.8}, "Te 5p": {"electrons_per_atom": 4.8, "centre_eV": -1.71, "lower_mark_eV": -3.3, "upper_mark_eV": -0.6}}, "shares_within_0.3_eV_of_the_valence_band_top_percent": {"Te 5p": 83, "Sb 5s": 8, "Y 4d": 6, "Sb 5p": 1, "the rest": 2}, "shares_within_0.3_eV_of_the_conduction_band_bottom_percent": {"Sb 5p": 38, "Y 4d": 27, "Te 5p": 13, "Te 5s": 5, "the rest": 17}, "shares_of_the_highest_filled_state_percent": {"Te 5p": 74, "Sb 5s": 15, "Y 4d": 9, "the rest": 2}, "shares_of_the_lowest_empty_state_percent": {"Sb 5p": 55, "Te 5p": 10, "Te 5s": 8, "Y 4d": 4, "the rest": 23}}, "structure": {"cell": {"a": 8.81, "c": 22.248}, "sites": [["Na", "3a", 0, 0, 0], ["Na", "9e", 0.5, 0, 0], ["Y", "9d", 0.5, 0, 0.5], ["Sb", "3b", 0, 0, 0.5], ["Te", "6c", 0, 0, 0.2452], ["Te", "18h", 0.1659, 0.8341, 0.5781]], "relaxed_in": "r²SCAN+rVV10", "starting_structure": "a calculated one from the Alexandria database"}, "ground_state": {"method": "r²SCAN+rVV10", "program": "our DFT code", "energy_above_hull_meV_per_atom": 3, "magnetic_order": "none"}, "notes_on_the_results": {"notes": ["Part of Y 4d lies far down, among the s bands, which pull its lower mark down to −8.7 eV, and can pull its centre too, which comes out at −2.39 eV, so neither is given as a value.", "Part of Sb 5p lies far down, among the s bands, which pull its lower mark down to −8.9 eV, and can pull its centre too, which comes out at −3.66 eV, so neither is given as a value."]}, "run_times": {"this_property": ["Our DFT code, r²SCAN+rVV10 single point with density of states (16 atoms, 4×4×4 k-mesh, 8×8×8 k-mesh for the density of states): 39 s on 16 vCPUs (Intel Xeon)."]}}